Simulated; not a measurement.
{"formula": "Zr2AsS2", "space_group": "R-3m", "property": "relaxed structure and formation energy", "method": {"name": "r²SCAN+rVV10", "program": "dft", "known_error": "On layered crystals in our tests, it missed measured formation enthalpies by 0.08 eV per atom and volumes by 1.9% on average. Its competing phases and elements may have used any of our builds. Put on one zero, their energies agreed within 0.13 meV per atom in nine of ten, but about one magnetic run in fifty ended in another state."}, "notes": ["A learned potential took the relaxation's first steps, and DFT finished it. No distortion of lower symmetry was looked for, except any that an order of spins or orbitals brings, so the crystal may be unstable against one.", "The hull is built from a list of measured and predicted phases of these elements, in the same method. Most of those were relaxed by a learned potential and then loosely by DFT, which in a few left the potential's cell as it was.", "In our tests the cohesive energies of 22 transition metals missed by 0.4 eV per atom on average, and a compound carries its elements' errors in proportion.", "The states at the Fermi level are averaged over about 0.1 eV.", "Our list of phases has no other structure of this formula, so none was compared."], "structure": {"cell": {"a": 3.733, "c": 27.132}, "sites": [["Zr", "6c", 0, 0, 0.3942], ["As", "3a", 0, 0, 0], ["S", "6c", 0, 0, 0.2208]], "relaxed_in": "r²SCAN+rVV10", "before_relaxation": {"source": "a calculated one from the Alexandria database", "space_group": "R-3m", "cell": {"a": 3.756, "c": 28.941}, "sites": [["Zr", "6c", 0, 0, 0.391], ["As", "3a", 0, 0, 0], ["S", "6c", 0, 0, 0.2271]]}}, "values": {"formation_energy_eV_per_atom": -1.571, "energy_above_hull_meV_per_atom": 78, "cohesive_energy_eV_per_atom": 5.81, "band_gap_eV": 0.0, "states_at_fermi_level_per_eV_per_atom": 0.42, "unenhanced_sommerfeld_coefficient_mJ_per_K2_per_mol_of_atoms": 0.99, "density_g_per_cm3": 4.89, "volume_Å3_per_atom": 21.83, "magnetic_order": "none", "dimensions_of_bonding": 2, "is_polar": false, "nearest_neighbours_Å": {"Zr–S": 2.57, "Zr–As": 2.72}, "neighbours": {"Zr": "3 S at 2.57 Å and 3 As at 2.72 Å [ZrS₃As₃ octahedron, angles 87 to 93°]", "As": "6 Zr at 2.72 Å", "S": "3 Zr at 2.57 Å"}, "shortest_distances_of_other_pairs_Å": {"Zr–Zr": 3.73}, "lowest_mixture_of_other_formulas": [{"formula": "Zr2S3", "space_group": "C2/m", "share_of_atoms": 0.5, "formation_energy_eV_per_atom": -1.889, "structure_is_by_analogy": true}, {"formula": "ZrAsS", "space_group": "Immm", "share_of_atoms": 0.3, "formation_energy_eV_per_atom": -1.449, "structure_is_from": "Alexandria"}, {"formula": "ZrAs", "space_group": "P6_3/mmc", "share_of_atoms": 0.2, "formation_energy_eV_per_atom": -1.352, "structure_is_from": "the Materials Project"}], "energy_above_that_mixture_meV_per_atom": 78}, "notes_on_the_results": {"notes": ["Through its 3 As and 3 S, Zr shares edges with 9 Zr, and corners with 3 Zr (Zr–As–Zr 180°).", "The strongest bonds, judged by their lengths, form layers, and the shortest contact between those is S–S at 3.65 Å.", "The formation energy is relative to ω-Zr (lower in r²SCAN+rVV10 than its usual form), grey As and orthorhombic S₈.", "No lower state came from starting with parallel spins."]}, "run_times": {"relaxation_and_ground_state": ["The learned potential PET-MAD, first guess at the structure, which DFT may not use (5 atoms): 14 s on 4 vCPUs (Intel Xeon).", "r²SCAN+rVV10 single point, 4 runs (5 atoms): from 6 s (100 k-points, spin-polarised) to 9 s (432 k-points, spin-polarised, light settings) on 4 vCPUs, summing to 29 s.", "r²SCAN+rVV10 relaxation, 2 runs (5 atoms): 10 s (432 k-points, 7 steps) and 10 s (1,024 k-points, 5 steps) on 16 vCPUs (AMD EPYC).", "r²SCAN+rVV10 single point with band energies (5 atoms, 512 k-points, bands at 267 k-points): 6 s on 16 vCPUs (AMD EPYC).", "Together these used 9.8 vCPU-minutes."]}}